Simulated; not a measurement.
{"material": "A free film of cubic (fluorite, Fm-3m) CeO2 with (111) faces, 3 layers of cations thick, at its crystal's own lattice, bare", "series": ["A free film of cubic (fluorite, Fm-3m) CeO2 with (111) faces, at its crystal's own lattice, bare. What changes is the thickness."], "method": "Plane-wave PAW DFT in VASP 6.6.1, with static nuclei and a 600 eV cutoff, on a neutral periodic film of Ce12O24 with 14 Å of vacuum and a dipole correction. It was cut from the crystal's r²SCAN+rVV10 structure (indexed on a cell of 5.427, 5.427 and 5.427 Å at 90.0°, 90.0° and 90.0°), with a face of 7.675 × 7.675 Å at 60.0°. Energies are on a 1×2 k-mesh that is shifted off Γ. Levels are on a 2×2 one with Γ, which can miss a band's edge, and so are HSE06's energies, as differences from r²SCAN+rVV10's. One-shot HSE06 is HSE06's energy and levels on r²SCAN+rVV10's orbitals, without self-consistency. There is no vibrational energy, substrate or electrode. The learned potential PET-MAD, with an electrostatic term of ours, relaxed 262 arrangements of a face on 1 cut between the layers of cations, with the inside held, and then 10 whole films. With its steps, r²SCAN+rVV10 relaxed 1 structure. No larger cell was searched, and no other phase unless the film fell into it. Every atom was free, with no symmetry. The other functionals' values are single points on that structure and on its crystal's. By our own marks, a film keeps its phase if at most a twentieth of its middle layers' bonds break, as few are new, and as vectors they lie within 0.35 Å of the crystal's on average. A bond that moves by over 1.2 Å counts as broken.", "known_errors": ["r²SCAN+rVV10's bare surface energies, as means over Wulff shapes, against 17 measured on oxides, nearly all by calorimetry on powders: 28% off on average (our mark is 25%), and 7 are too large in size; the changes between them are 79% off (mark 50%), and 37 of 49 go the right way. This missed our marks. The measurements disagree too: monoclinic ZrO2 has 3.45 J/m² by its heat of solution (Radha et al., 2009), and 1.93 by that of adsorbing water (Drazin and Castro, 2015).", "r²SCAN+rVV10's shifts of the outer atoms, against 18 from diffraction on TiO2, Al2O3, MgO and ZnO: 64% off on average (our mark is 40%), and 12 are too large in size; 16 of 18 have the right sign. This missed our marks.", "The crystals' ionisation energies in HSE06, one-shot or self-consistent, against 9 from photoemission on oxides and GaN: 7% off on average (our mark is 10%), and 3 are too large in size; the changes between them are 71% off (mark 50%), and 24 of 27 go the right way. This missed our marks.", "A search with twice the effort, from another seed, found a lower form, by over 0.02 J/m², in 0 of 40 bare films that keep their phase. The largest gain was 0.00 J/m², or 0% of their mean surface energy.", "The records give the forms so found, but a film with no such start may have missed as much.", "In PBEsol, Quantum ESPRESSO's energies for each area differ from VASP's by 1.1% on average, in 82 of our bare films.", "On average over the 20 of our bare CeO2 films that had both, one-shot HSE06 differs from self-consistent HSE06 by 1.1% in the energy for each area, -0.05 eV (-0.7%) in the ionisation energy and +1.02 eV (+32.1%) in the gap."], "thickness_at_the_crystal's_density_nm": 0.94, "r²SCAN+rVV10_phase": "Of the 64 bonds that its middle has as cut, it has broken 0, and it has made 0 new. As vectors they lie 0.02 Å from the crystal's. The coordination there is 8.0. So it keeps its phase.", "energies": {"about": "The film's energy over that of its crystal, for the area of its two faces, so it's their mean.", "surface_energy_J_per_m2": {"r²SCAN+rVV10": 1.053, "r²SCAN": 0.845, "PBEsol": 0.828, "LDA": 1.021, "one-shot HSE06": 0.808, "HSE06": 0.813, "spread_as_percent_of_the_main_value": 23}, "the_compound's_usual_phase": "cubic (fluorite, Fm-3m)", "the_film's_energy_over_that_phase's_crystal_meV_per_cation": {"r²SCAN+rVV10": 558.9, "r²SCAN": 448.1, "PBEsol": 439.5, "LDA": 541.8, "one-shot HSE06": 428.7, "HSE06": 431.3}}, "r²SCAN+rVV10_stress": {"about": "The film's stress beyond its crystal's, as the mean of its two faces. It's positive where a face would shrink, and x is along the cell's first axis.", "surface_stress_N_per_m": {"xx": 3.6, "yy": 3.6, "xy": 0.0}}, "levels_eV": {"the_top's_vacuum_over_the_bottom's": {"r²SCAN+rVV10": 0.01, "r²SCAN": 0.01, "PBEsol": 0.0, "LDA": 0.0, "HSE06": 0.01}, "about_the_edges": "Against the vacuum beside each face. The film's own edges are its last filled and first empty levels, wherever in the film they lie. The crystal's edges are those of the bulk, placed by the mean potential at the middle layers' cations, so they leave out surface states and confinement.", "the_film's_own_edges": {"r²SCAN+rVV10": {"top": {"ionisation_energy": 6.59, "electron_affinity": 4.46}, "bottom": {"ionisation_energy": 6.59, "electron_affinity": 4.46}, "gap": 2.13}, "one-shot HSE06": {"top": {"ionisation_energy": 7.14, "electron_affinity": 2.71}, "bottom": {"ionisation_energy": 7.14, "electron_affinity": 2.7}, "gap": 4.44}, "HSE06": {"top": {"ionisation_energy": 7.23, "electron_affinity": 3.78}, "bottom": {"ionisation_energy": 7.22, "electron_affinity": 3.77}, "gap": 3.45}}, "the_crystal's_edges": {"r²SCAN+rVV10": {"top": {"ionisation_energy": 6.66, "electron_affinity": 4.48}, "bottom": {"ionisation_energy": 6.65, "electron_affinity": 4.48}, "gap": 2.18}, "one-shot HSE06": {"top": {"ionisation_energy": 7.2, "electron_affinity": 2.75}, "bottom": {"ionisation_energy": 7.19, "electron_affinity": 2.75}, "gap": 4.44}, "HSE06": {"top": {"ionisation_energy": 7.31, "electron_affinity": 3.82}, "bottom": {"ionisation_energy": 7.3, "electron_affinity": 3.81}, "gap": 3.49}}}, "r²SCAN+rVV10_structure": {"about": "Coordinations are Hoppe's effective ones, with their weighted bond lengths. An anion's charge is Bader's, with its hydrogens'. A face's anions are those down to 1.2 Å under its outer layer of cations.", "space_group_within_0.05_A": "P-3m1", "its_cut_leaves_two_like_faces": true, "the_crystal": {"coordination": 8.0, "bond_A": 2.35, "bader_charge_e": 2.39, "anions": ["8 O on 4 cations at 2.35 Å, -1.19 e"]}, "layers_of_cations_from_the_top": {"coordination": [7.0, 8.0, 7.0], "bond_A": [2.342, 2.346, 2.342], "bader_charge_e": [2.37, 2.39, 2.37]}, "spacings_between_them_A": [3.113, 3.113], "their_changes_from_the_crystal's_percent": [-0.7, -0.7], "each_face's_anions_and_any_foreign_ones_inside": {"top": ["4 O on 3 cations at 2.34 Å, -1.19 e", "4 O on 4 cations at 2.34 Å, -1.18 e"], "bottom": ["4 O on 3 cations at 2.34 Å, -1.19 e", "4 O on 4 cations at 2.34 Å, -1.18 e"]}, "cell_A": [[7.675, 0.0, 0.0], [3.837, 6.646, 0.0], [0.0, 0.0, 21.7]], "fractional_positions": {"O": "0.1660 0.6663 0.6785; 0.6660 0.6663 0.6785; 0.6661 0.1663 0.6785; 0.1661 0.1662 0.6785; 0.8328 0.3329 0.6071; 0.3327 0.8329 0.6070; 0.3327 0.3330 0.6070; 0.8328 0.8329 0.6070; 0.4994 0.9996 0.5367; 0.9994 0.9997 0.5367; 0.9994 0.4996 0.5367; 0.4995 0.4996 0.5367; 0.1661 0.6663 0.4633; 0.6660 0.1663 0.4633; 0.6660 0.6664 0.4633; 0.1661 0.1663 0.4633; 0.8327 0.3330 0.3930; 0.3327 0.8330 0.3930; 0.3327 0.3330 0.3930; 0.8328 0.8330 0.3930; 0.4994 0.9996 0.3215; 0.9994 0.9997 0.3215; 0.9994 0.4996 0.3215; 0.4994 0.4996 0.3215", "Ce": "0.4995 0.9995 0.6434; 0.9995 0.9995 0.6434; 0.9995 0.4995 0.6434; 0.4995 0.4995 0.6434; 0.3327 0.3330 0.5000; 0.8327 0.3330 0.5000; 0.3327 0.8330 0.5000; 0.8327 0.8330 0.5000; 0.1660 0.6664 0.3566; 0.6660 0.1664 0.3565; 0.6660 0.6664 0.3565; 0.1660 0.1664 0.3565"}}, "run_times": ["a crystal's r²SCAN+rVV10 relaxation in VASP, with steps from PET-MAD (12 atoms): 352 s on 16 vCPUs (AMD EPYC).", "a search of the faces with the learned potential PET-MAD, 2 runs (36 atoms): 190 to 267 s each on 16 vCPUs (Intel Xeon).", "a film's r²SCAN+rVV10 relaxation in VASP, with steps from PET-MAD (36 atoms): 466 s on 16 vCPUs (AMD EPYC).", "a film's single points in VASP, in r²SCAN+rVV10, r²SCAN, PBEsol and the LDA, with Bader's charges by critic2 (36 atoms): 736 s on 16 vCPUs (AMD EPYC).", "a film's one-shot HSE06 single point in VASP, after one in r²SCAN+rVV10 (36 atoms): 654 s on 16 vCPUs (Intel Xeon).", "a film's HSE06 single point in VASP, after one in r²SCAN+rVV10 (36 atoms): 2,340 s on 32 vCPUs (Intel Xeon).", "a crystal's single points in VASP, in r²SCAN+rVV10, r²SCAN, PBEsol and the LDA, with Bader's charges by critic2 (12 atoms): 293 s on 8 vCPUs (AMD EPYC).", "a crystal's one-shot HSE06 single point in VASP, after one in r²SCAN+rVV10, 2 runs (12 atoms): 158 to 284 s each on 8 vCPUs (AMD EPYC).", "a crystal's HSE06 single point in VASP, after one in r²SCAN+rVV10, 2 runs (12 atoms): 1,043 to 1,992 s each on 32 vCPUs (AMD EPYC).", "a crystal's single points in VASP, in r²SCAN+rVV10, r²SCAN, PBEsol and the LDA, with Bader's charges by critic2 (12 atoms): 230 s on 16 vCPUs (AMD EPYC)."]}